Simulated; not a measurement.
{"formula": "TcAl12", "space_group": "Im-3", "property": "Bader charges", "method": {"name": "r²SCAN, with Bader's analysis of an all-electron density by linearised augmented plane waves (LAPW), on the structure that was relaxed by PAW", "program": "The DFT code, after a first analysis in the DFT code", "known_error": "LAPW is used since a transition metal here has several Al neighbours, and the boundary between them is sensitive to the density near Al. We give no figure for LAPW's own error, and these values are for one functional, one volume and one k-mesh, and for its default basis."}, "notes": ["A Bader charge is not an oxidation state: in a salt it's usually smaller, and in an alloy it also counts how the atoms share the space.", "Our own script averages the atoms' charges, and gives any maximum of the density on a bond between two like atoms of a non-metal or metalloid to those atoms.", "Electrons between the atoms, as in an electride, count as an atom's unless the density has a maximum there."], "structure": {"cell": {"a": 7.478}, "sites": [["Tc", "2a", 0, 0, 0], ["Al", "24g", 0, 0.1871, 0.3078]], "relaxed_in": "r²SCAN", "starting_structure": "a calculated one from the Materials Project"}, "values": {"mean_charges_e": {"Tc": -5.66, "Al": 0.47}, "mean_basin_volumes_Å3": {"Tc": 39.2, "Al": 14.2}}, "ground_state": {"method": "r²SCAN", "program": "dft", "energy_above_hull_meV_per_atom": 0, "magnetic_order": "none"}, "notes_on_the_results": {"notes": ["No other run in this record confirms LAPW's figures."]}, "run_times": {"this_property": ["r²SCAN single point with Bader charges (13 atoms, 8×8×8 k-mesh): 58 s on 4 vCPUs (AMD EPYC).", "r²SCAN all-electron LAPW single point with Bader charges (13 atoms, 8×8×8 k-mesh): 1.8 min on 16 vCPUs (Intel Xeon).", "Together these used 33 vCPU-minutes."]}}